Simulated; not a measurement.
{"step": "Ni(CO)4* → Ni(CO)3* + CO*", "face": "NiAl(110)", "about": "Part of a network of reactions for the thermal atomic layer deposition of NiAl on itself. The slab was cut from the crystal at rev-vdW-DF2's lattice (a = 2.881 Å), and is 6.2 Å thick, with its lowest 50% of atoms held and Al and Ni outermost. In rev-vdW-DF2 it had the lowest surface energy of 8 endings of 5 low-index faces that aren't polar, each in its smallest cell, at chemical potentials midway between those of the film's equilibria with its two neighbouring solids. In rev-vdW-DF2's tests of this slab with Cl, CO and an adatom, a finer k-mesh than the energies' moved an energy of adsorption by up to 0.02 eV (1.2%), a wider cell (where the site was the same) by 0.01 eV (1.1%), and more held layers by 0.04 eV (2.9%), where the percentages are of those energies' mean size.", "method": "Plane-wave PAW DFT in our DFT code. rev-vdW-DF2 made the structures and vibrations, from starts that learned potentials proposed, and r²SCAN+rVV10, optB88-vdW and RPBE are single points on those structures. optB88-vdW is close kin to rev-vdW-DF2, so their agreement shows little, and RPBE has no dispersion, so it binds large fragments too weakly. A star marks what is adsorbed. Each fragment is alone in its cell on a clean face, where a film that grows is crowded and rough. Energies are electronic, with no zero-point energy unless they say so. The slab is Al32Ni32, with its lowest 32 atoms held, in a cell of 0.94 nm² by 27.5 Å, with a dipole correction. Its k-mesh is 2×2 shifted for structures and 3×3 for energies, which are extrapolated from a Gaussian smearing of 0.2 eV. Each energy had a search for lower electronic states. rev-vdW-DF2's also tested for a magnet, and the other methods have spin only where it found one. Wavenumbers are with the slab held still, so by the reduced mass the stretch of a bond to one of its atoms is too low, by up to about half where that atom is much the lighter. Reactants and products are each at their lowest found, and apart, from runs that aren't among those timed here. For a metal complex that any cycle doses, a whole silane, H2, O2, O3 and N2O, that is only among the forms in which it lands from the gas. Free molecules and solids were relaxed in rev-vdW-DF2 too, in cells and meshes of their own, and each method has one cutoff for them and the slab. Atoms count as bonded within 1.22 times the sum of their covalent radii plus 0.1 Å, and hollows of different stacking aren't told apart.", "search": "The learned potential PET-MAD began 18 scans and 40 guesses with the bonds half made, and refined the lowest, which it also tried at 24 other places. Another learned potential climbed from 32 copies of the lowest tops. A second search began from a low pose of Ni(CO)4* that DFT had relaxed. DFT tried 4 of the lowest paths, and a lower one may exist. Moves between sites and conformers are taken to be faster than the step. One calculator jumped between all these structures, which is the likely cause of any warning on its trajectory's energy.", "known_errors": ["Against 15 barriers of small molecules on Ru, Rh, Ir and NiAl, derived from measurements (three are those of functionals that match molecular beams, one of them RPBE), the mean absolute error was 0.41 eV (46% of the mean size) in rev-vdW-DF2, 0.50 (55%) in r²SCAN+rVV10, 0.35 (39%) in optB88-vdW and 0.16 (18%) in RPBE. On average rev-vdW-DF2 put the 7 from the gas 0.56 eV (77%) too low, the 5 splittings on the surface 0.29 eV (31%) too low and the 3 recombinations 0.28 eV (22%) too high. In rev-vdW-DF2, 29 differences between them of over 0.2 eV (0.87 on average) were 58% off, and 86% had the right sign. So rev-vdW-DF2 missed our pass mark (0.2 eV and 25%, with differences under 50% off and 85% right in sign). RPBE met it. Trends between faces are barely tested. No measured case had a halogen, a precursor or a large ligand, or was on Mo or a silicide.", "In all 26 whole reactions that were checked against tabulated enthalpies (of metal halides, carbonyls and RuO₄), all four methods put the way from the gaseous precursor to the film too far uphill, by a mean 1.6 to 1.9 eV a molecule (47% to 57% of the mean size). Their spread doesn't show this error, and how it's shared among the steps is unknown.", "A random 162 steps were searched again on PET-MAD alone, about three times as hard and from another seed. In rev-vdW-DF2 its top was over 0.1 eV lower (about 14% of a typical barrier) in 24, and that much higher in 11. Only 10 of the lower ones were converged saddles that lead to the products, and those were at most 0.5 eV lower.", "As a test of the program alone, VASP made r²SCAN+rVV10 single points on the same structures for 1099 steps of smaller fragments without spin. Its barriers differed from our DFT code's by a mean 0.004 eV (0.6% of their mean size), and by at most 0.03."], "outcome": "In DFT a rough band between a minimum of the reactants and one of the products showed no saddle above both, so the top is the highest minimum on it.", "top_above_the_reactants_eV": {"rev-vdW-DF2": 0.0, "r²SCAN+rVV10": 0.0, "optB88-vdW": 0.0, "RPBE": 0.0, "range": "0.00 eV, of values near zero (0.00 eV without RPBE)"}, "top_above_the_free_molecule_eV": {"rev-vdW-DF2": -1.73, "r²SCAN+rVV10": -2.12, "optB88-vdW": -1.66, "RPBE": -0.39, "range": "1.73 eV, 117% of their mean size (0.46 eV without RPBE)", "signs": "agree"}, "reaction_energy_eV": {"rev-vdW-DF2": -0.43, "r²SCAN+rVV10": -0.44, "optB88-vdW": -0.4, "RPBE": -0.5, "range": "0.10 eV, 23% of their mean size (0.04 eV without RPBE)", "signs": "agree"}, "rates": {"about": "By transition-state theory, at kT/h over the highest in free energy of the top and the two sides, with no tunnelling, diffusion or count of equivalent paths. Where two fragments meet, a constant is per site, and is to be multiplied by both coverages. The adsorbate's atoms vibrate harmonically on a rigid slab, with imaginary modes and those under 50 cm⁻¹ raised to that, which understates the entropy of what is loosely bound.", "°C": [200, 300, 400], "forward": "In every method its free energy only falls, so it's at the theory's ceiling of kT/h, about 1e13 per s.", "backward": {"rev-vdW-DF2_zero_point_change_to_the_top_eV": -0.01, "rev-vdW-DF2_prefactor_over_the_top_at_300_°C_per_s": "2.1e+13", "log10_rate_constant_per_s": {"rev-vdW-DF2": [8.7, 9.6, 10.2], "r²SCAN+rVV10": [8.6, 9.5, 10.1], "optB88-vdW": [9.0, 9.8, 10.4], "RPBE": [8.0, 9.0, 9.7], "range": [1.0, 0.8, 0.7], "range_without_RPBE": [0.4, 0.3, 0.3]}}, "from_the_gas": {"about": "Of an ideal gas that is trapped at every collision, and then either leaves or takes this step, on 15 sites a nm².", "collisions_per_site_and_s_at_10_Pa": [6200.0, 5600.0, 5200.0], "log10_chance_per_collision": {"rev-vdW-DF2": [0.0, 0.0, 0.0], "r²SCAN+rVV10": [0.0, 0.0, 0.0], "optB88-vdW": [0.0, 0.0, 0.0], "RPBE": [-0.7, -1.1, -1.4], "range": [0.7, 1.1, 1.4], "range_without_RPBE": [0.0, 0.0, 0.0]}}}, "in_rev-vdW-DF2": {"apart": {"Ni(CO)4*": "Ni to 2 Al and 2 Ni; C to 1 Ni (×2)", "Ni(CO)3*": "Ni to 2 Al and 2 Ni; C to 1 Ni (×2)", "CO*": "C to 1 Ni"}, "along_the_path": {"before": {"eV_against_the_top_on_the_structures_mesh": 0.0, "parting_Ni1–C4_Å": 2.16, "bonded": "Ni to 2 Al and 2 Ni; C to 1 Ni (×2)"}, "top": {"eV_against_the_top_on_the_structures_mesh": 0.0, "parting_Ni1–C4_Å": 2.16, "bonded": "Ni to 2 Al and 2 Ni; C to 1 Ni (×2)"}, "after": {"eV_against_the_top_on_the_structures_mesh": -0.16, "parting_Ni1–C4_Å": 3.16, "bonded": "Ni to 2 Al and 2 Ni; C to 2 Ni; C to 1 Ni"}}, "at_the_top": {"bonds_to_the_slab_Å": {"Ni1–Ni(s)": [2.53, 2.53], "Ni1–Al(s)": [2.69, 2.69], "C4–Ni(s)": [1.8], "C6–Ni(s)": [1.79]}, "own_bonds_Å": {"Ni1–C2": 1.81, "C2–O3": 1.15, "Ni1–C4": 2.16, "C4–O5": 1.17, "Ni1–C6": 2.18, "C6–O7": 1.17, "Ni1–C8": 1.81, "C8–O9": 1.15}, "bader_charge_e": -0.87, "bader_charges_e": {"Ni1": 0.16, "C2": 0.92, "O3": -1.09, "C4": 0.75, "O5": -1.1, "C6": 0.75, "O7": -1.1, "C8": 0.93, "O9": -1.09}, "work_function_eV": {"clean": 4.89, "with_it": 5.16}, "d_band_centre_of_the_bonded_atoms_when_clean_eV": -1.53, "largest_move_of_a_slab_atom_Å": 0.36, "wavenumbers_cm-1": "37 42 45 73 79 80 105 109 114 140 161 279 286 321 368 395 403 411 422 435 446 470 476 1853 1857 2016 2044", "structure_Å": "Ni1 0.00 0.00 1.86; C2 -1.21 0.85 2.91; O3 -1.90 1.34 3.68; C4 1.25 1.76 1.77; O5 1.63 2.30 2.74; C6 -1.27 -1.77 1.76; O7 -1.65 -2.29 2.74; C8 1.18 -0.84 2.94; O9 1.87 -1.33 3.72; Al(s) 1.61 -1.14 0.04; Al(s) -1.62 1.14 0.04; Ni(s) -1.01 -1.42 0.02; Ni(s) 1.00 1.42 0.02"}}, "notes": ["Another path has a saddle in rev-vdW-DF2, at +1.37 eV from this top."], "run_times": ["a search for a fragment's poses with the learned potential PET-MAD (73 atoms): 738 s on 16 vCPUs (AMD EPYC).", "a search for a step's saddles with the learned potential PET-MAD, 2 runs (73 atoms): 2,267 to 2,562 s each on 16 vCPUs (AMD EPYC, Intel Xeon).", "rev-vdW-DF2 search for a saddle and its ends in our DFT code, with the learned potential PET-MAD choosing the steps, 3 runs (73 atoms): 708 to 1,413 s each on 16 vCPUs (AMD EPYC, Intel Xeon).", "rev-vdW-DF2 relaxation of a slab in our DFT code (64 atoms): 23 s on 16 vCPUs (AMD EPYC).", "rev-vdW-DF2 single point on a slab in our DFT code, with a search for lower electronic states, 3 runs (64 to 73 atoms): 13 to 216 s each on 16 vCPUs (AMD EPYC, Intel Xeon).", "r²SCAN+rVV10 single point on a slab in our DFT code, with a search for lower electronic states, 2 runs (64 to 73 atoms): 83 to 197 s each on 16 vCPUs (AMD EPYC).", "optB88-vdW single point on a slab in our DFT code, with a search for lower electronic states, 2 runs (64 to 73 atoms): 24 to 79 s each on 16 vCPUs (AMD EPYC, Intel Xeon).", "RPBE single point on a slab in our DFT code, with a search for lower electronic states, 2 runs (64 to 73 atoms): 21 to 30 s each on 16 vCPUs (AMD EPYC).", "searches for saddles and their ends with a learned potential, and not DFT (73 atoms): 30 s on one shared H100.", "rev-vdW-DF2 force constants of an adsorbate by finite differences in our DFT code, 2 runs (73 atoms): 335 to 360 s each on 16 vCPUs (AMD EPYC, Intel Xeon)."]}